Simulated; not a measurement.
{"formula": "ScTaCo4", "space_group": "F-43m", "property": "plasma frequency and Fermi velocity", "method": {"name": "r²SCAN", "program": "The DFT code and BoltzTraP2 26.3.1", "known_error": "In our tests on 28 metals, its plasma frequencies missed the measured ones by 13% in the median and were mostly too high, most of all in the magnets Fe and FeSn, at 1.7 and 2.6 times the measured."}, "notes": ["BoltzTraP2 interpolated the bands from 104 irreducible k-points. The sums over the Fermi surface are at 300 K, without spin–orbit coupling. The plasma frequency is Drude's, unscreened. All electrons are taken to have one mean free path λ, which isn't calculated. Correlations that make electrons heavier are left out.", "These are the figures of the magnetic order that is given, and can change much with that order.", "The remaining notes are on the crystal's structure and ground state.", "r²SCAN puts the magnetic metals Cr, Fe and Co too low in energy beside many of their compounds, so one that has been made can seem unstable, most of all where that element is among its competing phases.", "r²SCAN can give a metal moments that are too large, or that the real one lacks, and can choose the wrong order."], "structure": {"cell": {"a": 6.801}, "sites": [["Sc", "4a", 0, 0, 0], ["Ta", "4c", 0.25, 0.25, 0.25], ["Co", "16e", 0.625, 0.625, 0.625]], "relaxed_in": "r²SCAN", "starting_structure": "a calculated one from the Alexandria database"}, "values": {"plasma_frequency_eV": 3.02, "rms_fermi_velocity_1e5_m_per_s": 2.77, "resistivity_times_mean_free_path_1e-16_ohm_m2": 16.2, "spin_polarisation_of_current_percent": 41}, "ground_state": {"method": "r²SCAN", "program": "dft", "energy_above_hull_meV_per_atom": 70, "magnetic_order": "ferromagnetic"}, "notes_on_the_results": {"notes": ["The mean plasma frequency is 2.53 eV for the majority spin and 1.64 eV for the minority spin, which add in squares. In these sums the two spins have 0.31 and 0.29 states per eV and atom, with root-mean-square velocities of 3.23 and 2.17 × 10⁵ m/s. With one relaxation time, the current's spin polarisation is 41%, in favour of the majority spin."]}, "run_times": {"this_property": ["r²SCAN single point with band energies, 2 runs (6 atoms, 10×10×10 k-mesh, spin-polarised): 11 s (bands at 45 k-points) and 14 s (bands at 104 k-points) on 4 vCPUs (AMD EPYC).", "r²SCAN single point with band energies (6 atoms, 10×10×10 k-mesh, bands at 320 k-points, spin-polarised): 22 s on 16 vCPUs (Intel Xeon).", "BoltzTraP2, band interpolation and Boltzmann transport, 2 runs (6 atoms, 14 bands): 7 s (45 irreducible k-points) and 8 s (104 irreducible k-points) on 4 vCPUs (Intel Xeon).", "Together these used 8.5 vCPU-minutes."]}}